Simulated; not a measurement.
{"series": "OH replaced by Br, on a rearranged form of hydroxylated α-Al₂O₃(1-102), with terminal OH and bridging OH", "what_changes": "the coverage", "about": "These values are gathered from the members' own records, and the series may have further members that aren't given here. A pair of members is compared in the methods that have both. The methods disagree on it if two put it in opposite orders, each by more than any stated margin, and it's otherwise too close to tell if one is within that margin. Signs are counted likewise. A percentage is null where the mean size is within the margin. Agreement between methods doesn't show that they're right.", "quantities": [{"quantity": "the mean energy of OH(surface) + HBr(g) → Br(surface) + H₂O(g), in eV", "methods_and_checks": ["r²SCAN+rVV10, on the lowest structures that a search on learned potentials and DFT's relaxations found. A mean or a change counts from the starting surface. RPBE, rev-vdW-DF2 and HSE06 are single points on the r²SCAN+rVV10 structures and lattice, and of those only rev-vdW-DF2 has dispersion. The cell keeps the untreated lattice, so a modified layer can be strained. Energies have no zero-point, thermal or spin–orbit terms, and none is a barrier. These values haven't been checked against measurements. The starting surface is a rearranged form, which a search with nothing added found below the surface as it was first made."], "members": [{"member": "0.8 per nm², or 1/5 for each (1×1) cell of the unreconstructed face", "note": "The added atoms lie on the surface, and break none of its back bonds.", "r²SCAN+rVV10": -0.34, "RPBE": -0.27, "rev-vdW-DF2": -0.29, "HSE06": -0.34}, {"member": "1.6 per nm², or 2/5 for each (1×1) cell of the unreconstructed face", "note": "The added atoms lie on the surface, and break none of its back bonds. The starting surface had 1 H₂O more.", "r²SCAN+rVV10": -0.32, "RPBE": -0.33, "rev-vdW-DF2": -0.27, "HSE06": -0.33}, {"member": "3.3 per nm², or 4/5 for each (1×1) cell of the unreconstructed face", "note": "The added atoms lie on the surface, and break none of its back bonds. The starting surface had 2 H₂O more.", "r²SCAN+rVV10": -0.21, "RPBE": -0.2, "rev-vdW-DF2": -0.17, "HSE06": -0.2}, {"member": "4.9 per nm², or 6/5 for each (1×1) cell of the unreconstructed face", "note": "The added atoms lie on the surface, and break none of its back bonds. The starting surface had 2 H₂O more.", "r²SCAN+rVV10": 0.04, "RPBE": 0.04, "rev-vdW-DF2": 0.05, "HSE06": 0.07}], "agreement": {"margin": 0.03, "all methods": {"on_each_member's_sign": {"agree": 4, "disagree": 0}, "on_each_pair's_order": {"agree": 5, "disagree": 0, "too_close_to_tell": 1}}, "RPBE against r²SCAN+rVV10": {"on_each_member's_sign": {"agree": 4, "disagree": 0}, "on_each_pair's_order": {"agree": 5, "disagree": 0, "too_close_to_tell": 1}, "mean_difference": 0.0175, "mean_absolute_difference_as_percent_of_the_mean_size": 9.9, "mean_absolute_difference_in_changes_between_members_as_percent_of_their_mean_size": 20.0}, "rev-vdW-DF2 against r²SCAN+rVV10": {"on_each_member's_sign": {"agree": 4, "disagree": 0}, "on_each_pair's_order": {"agree": 5, "disagree": 0, "too_close_to_tell": 1}, "mean_difference": 0.0375, "mean_absolute_difference_as_percent_of_the_mean_size": 16.5, "mean_absolute_difference_in_changes_between_members_as_percent_of_their_mean_size": 10.4}, "HSE06 against r²SCAN+rVV10": {"on_each_member's_sign": {"agree": 4, "disagree": 0}, "on_each_pair's_order": {"agree": 5, "disagree": 0, "too_close_to_tell": 1}, "mean_difference": 0.0075, "mean_absolute_difference_as_percent_of_the_mean_size": 5.5, "mean_absolute_difference_in_changes_between_members_as_percent_of_their_mean_size": 10.4}}}, {"quantity": "the rise of the vacuum level over the slab's inside, in eV", "methods_and_checks": ["r²SCAN+rVV10, on the lowest structures that a search on learned potentials and DFT's relaxations found. A mean or a change counts from the starting surface. RPBE, rev-vdW-DF2 and HSE06 are single points on the r²SCAN+rVV10 structures and lattice, and of those only rev-vdW-DF2 has dispersion. The cell keeps the untreated lattice, so a modified layer can be strained. Energies have no zero-point, thermal or spin–orbit terms, and none is a barrier. These values haven't been checked against measurements. The starting surface is a rearranged form, which a search with nothing added found below the surface as it was first made."], "members": [{"member": "0.8 per nm², or 1/5 for each (1×1) cell of the unreconstructed face", "r²SCAN+rVV10": 0.47, "RPBE": 0.46, "rev-vdW-DF2": 0.44, "HSE06": 0.48}, {"member": "1.6 per nm², or 2/5 for each (1×1) cell of the unreconstructed face", "r²SCAN+rVV10": 0.79, "RPBE": 0.78, "rev-vdW-DF2": 0.74, "HSE06": 0.82}, {"member": "3.3 per nm², or 4/5 for each (1×1) cell of the unreconstructed face", "r²SCAN+rVV10": 1.72, "RPBE": 1.67, "rev-vdW-DF2": 1.61, "HSE06": 1.76}, {"member": "4.9 per nm², or 6/5 for each (1×1) cell of the unreconstructed face", "r²SCAN+rVV10": 2.05, "RPBE": 1.98, "rev-vdW-DF2": 1.91, "HSE06": 2.08}], "agreement": {"margin": 0.03, "all methods": {"on_each_member's_sign": {"agree": 4, "disagree": 0}, "on_each_pair's_order": {"agree": 6, "disagree": 0}}, "RPBE against r²SCAN+rVV10": {"on_each_member's_sign": {"agree": 4, "disagree": 0}, "on_each_pair's_order": {"agree": 6, "disagree": 0}, "mean_difference": -0.035, "mean_absolute_difference_as_percent_of_the_mean_size": 2.8, "mean_absolute_difference_in_changes_between_members_as_percent_of_their_mean_size": 3.9}, "rev-vdW-DF2 against r²SCAN+rVV10": {"on_each_member's_sign": {"agree": 4, "disagree": 0}, "on_each_pair's_order": {"agree": 6, "disagree": 0}, "mean_difference": -0.0825, "mean_absolute_difference_as_percent_of_the_mean_size": 6.6, "mean_absolute_difference_in_changes_between_members_as_percent_of_their_mean_size": 6.9}, "HSE06 against r²SCAN+rVV10": {"on_each_member's_sign": {"agree": 4, "disagree": 0}, "on_each_pair's_order": {"agree": 6, "disagree": 0}, "mean_difference": 0.0275, "mean_absolute_difference_as_percent_of_the_mean_size": 2.2, "mean_absolute_difference_in_changes_between_members_as_percent_of_their_mean_size": 1.6}}}, {"quantity": "the energy to take off AlBr₃(g), in eV", "methods_and_checks": ["r²SCAN+rVV10. Each value is one local removal from the lowest structure that a search found, with ligands from within 5 Å. What stays behind was only relaxed, so a value is an upper bound, and can jump by several eV between members with the atom that was within reach and how well its hole heals. All the methods share those structures, so their agreement doesn't make such a jump a trend in etching. None has been checked against a measurement. RPBE, rev-vdW-DF2 and HSE06 are single points on the r²SCAN+rVV10 structures and lattice, and of those only rev-vdW-DF2 has dispersion. The cell keeps the untreated lattice, so a modified layer can be strained. Energies have no zero-point, thermal or spin–orbit terms, and none is a barrier."], "members": [{"member": "3.3 per nm², or 4/5 for each (1×1) cell of the unreconstructed face", "note": "Bonds cut: 5 Al–O and 3 Al–Br. It had none of its 3 ligands, and took 3 from other atoms.", "r²SCAN+rVV10": 6.46, "RPBE": 4.18, "rev-vdW-DF2": 5.97, "HSE06": 5.31}, {"member": "4.9 per nm², or 6/5 for each (1×1) cell of the unreconstructed face", "note": "Bonds cut: 5 Al–O and 3 Al–Br. It had 1 of its 3 ligands, and took 2 from other atoms.", "r²SCAN+rVV10": 4.97, "RPBE": 2.91, "rev-vdW-DF2": 4.66, "HSE06": 3.74}], "agreement": {"margin": 0.03, "all methods": {"on_each_member's_sign": {"agree": 2, "disagree": 0}, "on_each_pair's_order": {"agree": 1, "disagree": 0}}, "RPBE against r²SCAN+rVV10": {"on_each_member's_sign": {"agree": 2, "disagree": 0}, "on_each_pair's_order": {"agree": 1, "disagree": 0}, "mean_difference": -2.17, "mean_absolute_difference_as_percent_of_the_mean_size": 38.0, "mean_absolute_difference_in_changes_between_members_as_percent_of_their_mean_size": 14.8}, "rev-vdW-DF2 against r²SCAN+rVV10": {"on_each_member's_sign": {"agree": 2, "disagree": 0}, "on_each_pair's_order": {"agree": 1, "disagree": 0}, "mean_difference": -0.4, "mean_absolute_difference_as_percent_of_the_mean_size": 7.0, "mean_absolute_difference_in_changes_between_members_as_percent_of_their_mean_size": 12.1}, "HSE06 against r²SCAN+rVV10": {"on_each_member's_sign": {"agree": 2, "disagree": 0}, "on_each_pair's_order": {"agree": 1, "disagree": 0}, "mean_difference": -1.19, "mean_absolute_difference_as_percent_of_the_mean_size": 20.8, "mean_absolute_difference_in_changes_between_members_as_percent_of_their_mean_size": 5.4}}}]}